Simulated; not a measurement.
{"formula": "MnRhPdZn", "space_group": "F-43m", "property": "magnetocrystalline anisotropy and orbital moments", "method": {"name": "r²SCAN with spin–orbit coupling, in the projected form, by second variation, summed by tetrahedra", "program": "dft", "known_error": "On 20 ferromagnetic metals in our tests, given their measured structures and orders, it had the measured easy direction for 16 and the anisotropy constant within a factor of two for 10, but another order can reverse its sign. r²SCAN has no unique form for spins that can tilt. On 60 random magnets with small cells, in the DFT code but with smearing, older PAW data and coarser k-meshes, the spin–orbit part in its multicollinear form, which we trust less, differed from the projected form's by a median of 21%, and had the other sign for 6. In the projected form, second variation came within 10% of self-consistent runs for 56 of the 58 of those that had both."}, "notes": ["In the calculated order, spins are opposed in half of the Mn–Mn pairs at 4.29 Å and in all at 6.07 Å. The real crystal's pattern can be another.", "The anisotropy is for 0 K, and includes the dipolar energy. We haven't tested the orbital moments against measurements.", "The remaining notes are on the crystal's structure and ground state.", "r²SCAN can give a metal moments that are too large, or that the real one lacks, and can choose the wrong order."], "caution": "The crystal's structure or ground state is in some doubt; see the notes after the results.", "values": {"anisotropy_constant_MJ_per_m3": 1.37, "anisotropy_energy_meV_per_magnetic_atom": 0.48, "easy_axis": "[1 −1 1]", "direction_is_clear_of_the_k_point_error": true, "orbital_moments_μB": {"spins along [1 −1 1]": {"Mn": 0.018, "Rh": -0.018, "Pd": 0.002}, "spins along [110]": {"Mn": 0.019, "Rh": -0.004, "Pd": 0.004}}}, "structure": {"cell": {"a": 6.067}, "sites": [["Mn", "4a", 0, 0, 0], ["Rh", "4c", 0.25, 0.25, 0.25], ["Pd", "4d", 0.75, 0.75, 0.75], ["Zn", "4b", 0.5, 0.5, 0.5]], "relaxed_in": "r²SCAN", "starting_structure": "a calculated one from the Alexandria database"}, "ground_state": {"method": "r²SCAN", "program": "dft", "energy_above_hull_meV_per_atom": 12, "magnetic_order": "antiferromagnetic"}, "notes_on_the_results": {"notes": ["Spin–orbit coupling is added to the collinear state by second variation. In r²SCAN the spin moments within atomic spheres are Mn ±4.00, Rh ±0.05, Pd ±0.08 μB.", "The easy axis is [1 −1 1]. Spins at right angles to it, along [110], cost 0.48 meV per magnetic atom more, so K = 1.37 MJ/m³, to within about 0.01 from the k-points and how they are summed. The order has less symmetry than the crystal, and this is for the domain whose spins are reversed by the shortest step along [101] and kept by that along [011].", "In meV per magnetic atom, the energy along [110] less that along [1 −1 1] is made of +0.58 from spin–orbit coupling in second variation with smearing, −0.01 from removing the smearing and −0.10 from the dipolar fields between the atoms (without a sample's shape). Half the change in each element's spin–orbit energy is Mn +0.00, Rh +0.48, Pd +0.09, Zn +0.00. That splits what two elements cause together equally between them, and would add up to the first part if second order were exact.", "Orbital moments are means over a site's atoms, projected on orthogonalised (Löwdin) atomic orbitals, in second variation, and positive where parallel to the atom's spin.", "The dipolar part is summed over the spin density of the run without spin–orbit coupling. It leaves out each atom's field on itself, taking an atom to be all the points that lie nearest to it.", "In its projected form, r²SCAN sees the spin density only along the direction that is being tested, so a tilt of the spins away from that direction has no exchange field.", "The finest k-mesh has 3,136 points. The directions' energies are summed on it by tetrahedra, which have no smearing but converge more slowly with the k-mesh. The density, the spin and orbital moments and the elements' shares have a Gaussian smearing of 0.1 eV. The PAW data and the cutoff, of 528 eV, are the defaults of the DFT code.", "The remaining notes are on the crystal's structure and ground state.", "In its magnetic order, a distortion strains the crystal by up to 0.3%, which is averaged out in the structure that is given."]}, "run_times": {"this_property": ["r²SCAN single point (8 atoms, 392 k-points, spin-polarised): 19 s on 4 vCPUs (Intel Xeon).", "NumPy and SciPy, dipolar sum over the spin density: 4 s on 4 vCPUs (Intel Xeon).", "r²SCAN single point with force-theorem magnetic anisotropy, continued from the converged state, 2 runs (8 atoms, 392 k-points, spin-polarised): 71 s and 4.7 min (3,136-point k-mesh for the non-self-consistent bands) on 4 vCPUs (Intel Xeon).", "Together these used 25 vCPU-minutes."]}}